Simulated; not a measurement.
{"film": "amorphous In–Ga–Zn oxide (In:Ga:Zn = 5:1:3)", "defect": "one added H", "method": "Plane-wave PAW DFT in VASP 6.6.1, with the potentials In_d, Ga_d_GW, Zn, O and H, at 450 eV, in a periodic amorphous cell of about 72 metal atoms, made self-consistent at the one k-point (¼, ¼, ¼). Each run begins with a rough one in PBEsol, which in a charged cell gives a BRMIX warning, as it starts from neutral atoms. Every run is a single point at a structure that r²SCAN relaxed in our DFT code, in a cell that a learned potential had quenched. A defect's structure is a minimum from a search about one site. It needn't be the lowest there, nor its charge the stable one. The cell has one defect for about 100 O, and a uniform background cancels any charge. Its O are matched to the perfect film's by the least movement, which also names any vacant site, and a distance from the defect is from the nearest of that site and its H. r²SCAN and LAK are meta-GGAs, and HSE06 is a screened hybrid. A shift is a core electron's binding energy, as XPS sees it, less its element's mean in the perfect cell. An initial-state shift has no hole, and is that of the depth of r²SCAN's 1s level, for the metals too. A shift with the hole comes from the cost in total energy of taking an electron from one atom's O 1s, In 3d, Ga 2p or Zn 2p shell and out of the cell, while the valence electrons relax, without spin, and the atoms and the other core electrons are held. That cost less the 1s level's depth is set against its mean over eight O, or two atoms of that metal, drawn at random from the perfect cell, and the difference is added to the initial-state shift. A defect's cell is aligned with the perfect one on the levels of the half of the atoms that lie furthest from the defect. The atoms described are any hydroxyl's O, the nearest metal to any H on metal and, where electrons are trapped, the nearby metal or pair of metals whose spheres gain most s electrons in r²SCAN. Beside an H, those must also match the metals that hold the electrons in our DFT code. If that leaves no O or no metal, the most changed one is added, which is that within 4 Å whose 1s level the defect moves most, up or down. In, Ga and Zn count as bonded to O within 2.65, 2.35 and 2.5 Å, and to H within 2.45, 2.2 and 2.25, and H to O within 1.3.", "film's_making": "The film is modelled by 6 cubic, periodic and stoichiometric cells of 168 atoms, with no surface and no hydrogen of their own. A learned potential cooled each from a melt, at 10 K/ps from 1,900 to 700 K, at no pressure. 2 more of this film's cells were dropped for beginning to crystallise. r²SCAN relaxed the cells to zero pressure, though a cube keeps a shear stress of about 1 GPa, and aged them: it put a vacancy (neutral, and +2) or a proton at each O, or a hydride beside each metal atom, relaxed, undid that and relaxed again, and kept any form that was over 0.04 eV lower with no O–O or metal–metal bond. A wider search can still find lower ones. A sputtered or ALD film isn't made so, and its structure may differ.", "known_errors": "An initial-state shift can have the wrong sign beside a defect: in our first 450 or so defects, r²SCAN's hole added 0.4 to 1.0 eV at a hydroxyl, and took 0.3 to 1.0 eV from a metal with trapped electrons, 0.2 ± 0.1 from a hydride's metal and 0.1 ± 0.2 from an O beside a vacancy. Beside a charged defect that was alone, with no free carriers, the shifts would be roughly 0.2 eV higher for each positive charge and lower for each negative one, which can be 100% of them, and that isn't added. The few drawn atoms leave the zero of the shifts with a hole unsure by about 0.04 eV, or 8% of a shift of 0.5 eV. In five defects' cells, a cutoff of 600 eV or four k-points moved r²SCAN's shifts by at most 0.01 eV, or 2% of their mean size. Between gases, such shifts were within about 5% of those of PySCF with all electrons, though each metal had only two or three gases. No larger cell was tried, and no second code has repeated a film.", "lab_check": "Against hydroxyls' measured O 1s shifts in eight crystalline hydroxides and oxyhydroxides, r²SCAN's were 14% (0.16 eV) off on average, mostly too small, which passes our bar of 25%. LAK's and HSE06's were 12% off. In amorphous InGaZnO₄, ZnGa₂O₄ and ZnAl₂O₄, seven separations of O 1s from a metal's line, less the same in that metal's own oxide, were 92% (0.23 eV) off in r²SCAN, which misses that bar, though the sources themselves scatter by 0.1 to 0.3 eV. The shifts of metal–metal bonds in GaSe and InSe had the right sign and were 33% too small, but are too few for a test. No shift at a vacancy or a hydride was checked.", "series": "XPS shifts: added H atoms in amorphous In–Ga–Zn oxide (In:Ga:Zn = 5:1:3)", "cell": {"name": "cell 6, site 78", "atoms_with_no_defect": "In40 Ga8 Zn24 O96", "side_Å": 12.89, "film's_density_g/cm³": 6.31}, "charge": "+1", "hydrogen_is": "a hydroxyl", "atoms_within_4_Å_of_the_defect_or_described_below,_by_their_numbers_in_this_cell,_xyz_in_Å": "H 168: 0.00 0.00 0.00; O 166: -0.46 0.50 -0.73; O 108: 0.85 -1.33 0.70; Zn 70: 1.12 0.49 -2.00; Zn 56: -1.57 -1.11 -1.44; O 78: -0.87 0.19 2.40; Zn 61: -0.84 2.41 -0.22; In 18: -0.86 -2.05 1.62; O 82: -2.43 -1.34 0.34; O 84: 0.74 2.64 0.83; Zn 71: 2.00 -0.77 2.06; O 72: -0.32 -2.58 -1.52; Zn 67: 0.31 1.68 2.52; In 11: -2.72 0.59 1.31; In 28: 1.62 -2.71 -0.80; O 75: 2.17 -1.11 -2.17; O 90: 2.57 1.76 -1.43; O 101: 0.21 1.95 -3.05; Ga 47: 2.47 2.66 0.23; O 151: -2.13 2.64 1.35; O 167: 2.04 0.96 3.13; O 121: -2.19 -0.86 -3.22", "atoms": [{"line": "O 1s of atom 166", "is": "a hydroxyl's O", "neighbours_(and_how_many_O_each_metal_has)": "Zn at 2.02 Å (4 O), Zn at 2.03 Å (4 O), Zn at 2.08 Å (4 O); H at 0.997 Å", "from_the_defect_Å": 1.0, "in_the_perfect_film": "Zn at 1.90 Å (4 O), Zn at 1.94 Å (4 O), Zn at 1.95 Å (4 O), In at 2.64 Å (6 O)", "moved_from_there_Å": 0.28, "initial-state_shift_in_r²SCAN_eV": 1.02, "of_which_the_change_from_the_perfect_film_eV": 1.58, "shift_with_the_hole_eV": {"r²SCAN": 1.65, "LAK": 1.76, "HSE06": 1.66}}, {"line": "Zn 2p of atom 61", "is": "the most changed metal within 4 Å", "neighbours": "O at 1.90, 1.91, 2.02 and 2.04 Å; nearest metal Zn at 2.86 Å", "from_the_defect_Å": 2.56, "in_the_perfect_film": "O at 1.90, 1.90, 1.95 and 2.09 Å; nearest metal Zn at 2.86 Å", "moved_from_there_Å": 0.09, "initial-state_shift_in_r²SCAN_eV": 0.14, "of_which_the_change_from_the_perfect_film_eV": 0.39, "shift_with_the_hole_eV": {"r²SCAN": 0.24, "LAK": 0.23, "HSE06": 0.28}}], "other_atoms_within_4_Å": {"columns": "the atom (and its neighbours), its distance from the defect in Å, its initial-state shift in r²SCAN, and the change in that from the perfect film, in eV", "rows": ["O 108 (In2Zn) 1.72 0.09 0.38", "Zn 70 (4 O) 2.35 0.35 0.15", "Zn 56 (4 O) 2.40 -0.03 0.38", "O 78 (In3Zn) 2.56 -0.03 0.09", "In 18 (5 O) 2.75 0.27 0.20", "O 82 (In3Zn) 2.79 0.21 0.19", "O 84 (GaZn3) 2.87 0.09 0.08", "Zn 71 (4 O) 2.97 0.25 0.05", "O 72 (In2Zn) 3.02 -0.43 0.05", "Zn 67 (4 O) 3.04 -0.07 0.05", "In 11 (5 O, was 6 O) 3.08 -0.24 0.17", "In 28 (5 O) 3.26 -0.17 0.13", "O 75 (In3Zn) 3.26 0.15 0.16", "O 90 (InGaZn2) 3.43 0.20 0.01", "O 101 (InGaZn2) 3.62 0.07 0.28", "Ga 47 (5 O) 3.63 -0.30 -0.03", "O 151 (In2Zn2) 3.65 -0.29 0.16", "O 167 (Ga2Zn2) 3.86 0.39 -0.01", "O 121 (InGaZn) 3.99 -0.02 0.26"]}, "initial-state_shifts_in_r²SCAN_of_the_cell's_95_O_other_than_a_hydroxyl's": {"mean_change_from_the_perfect_film_of_the_11_within_4_Å_eV": 0.15, "greatest_eV": {"here": 0.69, "at_the_same_sites_in_the_perfect_film": 0.65}, "number_over_+0.8_eV": {"here": 0, "at_the_same_sites_in_the_perfect_film": 0}}, "rough_addition_to_the_shifts_beside_the_defect_if_it_were_alone,_with_no_background_or_free_carriers,_as_a_point_charge_in_the_film's_calculated_static_permittivity_eV": 0.18, "mean_seconds_for_one_hole_on_16_vCPUs,_with_the_last_two_starting_from_r²SCAN's_orbitals": {"the start in PBEsol": 276, "r²SCAN": 441, "LAK": 558, "HSE06": 2644}, "run_times": ["r²SCAN ground state, with core levels and field gradients, in VASP, 2 runs (168 to 169 atoms): 561 to 766 s each on 16 vCPUs (AMD EPYC, Intel Xeon).", "single points with a core hole in r²SCAN, then LAK, then HSE06, in VASP, 2 runs (169 atoms): 3,513 to 4,330 s each on 16 vCPUs (AMD EPYC).", "LAK ground state, with core levels and field gradients, in VASP (169 atoms): 770 s on 16 vCPUs (AMD EPYC).", "HSE06 ground state, with core levels and field gradients, in VASP (169 atoms): 3,723 s on 16 vCPUs (AMD EPYC)."]}